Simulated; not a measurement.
{"formula": "LaZr9O20", "space_group": "P1", "property": "magnetic ground state among collinear orders", "method": {"name": "r²SCAN", "program": "dft", "known_error": "On insulators without a U in our tests, it told rightly whether a magnet has a net moment or is an antiferromagnet in 124 of 135, missed measured ordered moments by 0.4 μB on average, and gave an order to 9 of 22 that really have none. Its competing phases and elements may have used any of our builds. Put on one zero, their energies agreed within 0.13 meV per atom in nine of ten, but about one magnetic run in fifty ended in another state."}, "notes": ["The moments are spins alone, and a site's is that within a sphere whose radius is about 0.4 of its atom's shortest bond.", "A label such as O2 counts that element's sites, in the structure's order.", "Where the moments lie on non-metals, the gap in r²SCAN can be far narrower than a hybrid functional's."], "caution": "Some of these results are doubtful; see the notes after them.", "structure": {"cell": {"a": 6.37, "b": 7.333, "c": 8.423, "alpha": 75.22, "beta": 77.26, "gamma": 71.1}, "sites": [["La", "1a", -0.0041, -0.0086, -0.0029], ["Zr", "1a", 0.2005, 0.8082, 0.6003], ["Zr", "1a", 0.1944, 0.3029, 0.6003], ["Zr", "1a", 0.384, 0.0958, 0.2178], ["Zr", "1a", 0.4146, 0.6093, 0.2055], ["Zr", "1a", 0.5845, 0.9072, 0.803], ["Zr", "1a", 0.606, 0.4202, 0.7902], ["Zr", "1a", 0.8002, 0.2029, 0.3983], ["Zr", "1a", 0.7903, 0.6954, 0.4145], ["Zr", "1a", 0.9731, 0.4953, 0.0071], ["O", "1a", 0.0182, 0.2006, 0.1678], ["O", "1a", 0.1481, 0.6403, 0.09], ["O", "1a", 0.129, 0.5579, 0.4198], ["O", "1a", 0.1769, 0.128, 0.4403], ["O", "1a", 0.2384, 0.9768, 0.7468], ["O", "1a", 0.3134, 0.5098, 0.6865], ["O", "1a", 0.3391, 0.3474, 0.0029], ["O", "1a", 0.396, 0.9118, 0.0488], ["O", "1a", 0.4045, 0.7861, 0.3685], ["O", "1a", 0.5084, 0.3086, 0.2801], ["O", "1a", 0.5292, 0.1527, 0.5995], ["O", "1a", 0.5945, 0.7196, 0.6408], ["O", "1a", 0.6184, 0.5754, 0.9621], ["O", "1a", 0.6644, 0.1256, 0.8778], ["O", "1a", 0.7189, 0.9528, 0.2424], ["O", "1a", 0.766, 0.5404, 0.2378], ["O", "1a", 0.8101, 0.3799, 0.5539], ["O", "1a", 0.9124, 0.9064, 0.4982], ["O", "1a", 0.9235, 0.7651, 0.8281], ["O", "1a", 0.9777, 0.3369, 0.8248]], "relaxed_in": "r²SCAN", "starting_structure": "a calculated one from the Materials Project"}, "values": {"magnetic_order": "ferromagnetic", "kind_of_order_is_decided_in_this_method": false, "net_moment_μB_per_formula_unit": 1.0, "magnetisation_T": 0.033, "site_moments_μB": {"O2": 0.19, "O7": 0.62, "O14": 0.12}, "list_of_orders": [{"order": "spins opposed in all of the O7–O7 pairs at 6.37 Å, none at 7.33 Å and all at 8.42 Å", "energy_meV_per_magnetic_atom": -0.1}, {"order": "spins opposed in none of the O7–O7 pairs at 6.37 Å, all at 7.33 Å and all at 8.42 Å", "energy_meV_per_magnetic_atom": -0.1}, {"order": "spins opposed in all of the O7–O7 pairs at 6.37 Å, none at 7.33 Å and none at 8.42 Å", "energy_meV_per_magnetic_atom": -0.1}, {"order": "spins opposed in none of the O7–O7 pairs at 6.37 Å, all at 7.33 Å and none at 8.42 Å", "energy_meV_per_magnetic_atom": -0.1}, {"order": "parallel spins", "energy_meV_per_magnetic_atom": 0}]}, "ground_state": {"method": "r²SCAN", "program": "dft", "energy_above_hull_meV_per_atom": 80}, "notes_on_the_results": {"notes": ["By their coarse meshes of k-points, the list's energies can be several meV off.", "The lowest orders that were compared lie within 1 meV per magnetic atom of each other, so in this method the crystal would order only below about 10 K, if at all, unless other pairs of spins couple more strongly.", "The crystal's relaxation moved far from the starting structure.", "Learned potentials relaxed some other structures of this formula and put them higher, and DFT didn't calculate them, so one may still be lower.", "The magnetic order is undecided, since the lowest states are too close to rank with confidence. One of them has opposed spins and no net moment, and the values are for another.", "No state is clearly lower than this one, of those found from nine collinear starts. The list's distances and energies, per magnetic atom, are from rougher runs with fewer k-points, on the structure relaxed from parallel spins. With the full k-points, and relaxed only where that promised a gain, the best other state lies 0.1 meV per magnetic atom lower. That is so slight that parallel spins are shown by convention. The gap depends on the order: in r²SCAN and on the same k-points, another state, with opposed spins and no net moment, has a gap that is 0.07 eV wider. The list leaves out further states, from 0.0 up. The atoms that count as magnetic here are 5% of the O."]}}